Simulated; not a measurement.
{"formula": "YPd5Sn", "space_group": "P4/mmm", "property": "Mössbauer parameters", "of": {"nucleus": "119Sn"}, "method": {"name": "r²SCAN", "program": "dft", "known_error": "In our tests its isomer shifts missed 27 measured ones by 0.12 mm/s on average, and its splittings were typically a quarter off, and too large for tin(II)."}, "notes": ["The parameters are for atoms at rest. Velocities are for the γ ray of 23.87 keV. The splitting has the sign of eQVzz, for the excited level's tabulated quadrupole moment Q of −132 mb (Stone, IAEA, INDC(NDS)-0833, 2021).", "The isomer shift is against CaSnO₃ or SnO₂, from the density at the nucleus by a straight line that is fitted to the measured shifts of 27 sites. How well it ranks similar crystals hasn't been tested.", "Spin–orbit coupling is left out, which can move the gradients at and beside Sn. In our tests it moved some heavy elements' by next to nothing, and Bi's in Bi₂Se₃ by over half."], "values": {"sites": {"Sn": {"isomer_shift_mm_per_s": 1.64, "quadrupole_splitting_mm_per_s": 0.29, "Vzz_1e21_V_per_m2": -3.5, "asymmetry": 0, "Vzz_axis": "along c"}}}, "structure": {"cell": {"a": 4.106, "c": 7.466}, "sites": [["Y", "1a", 0, 0, 0], ["Pd", "1c", 0.5, 0.5, 0], ["Pd", "4i", 0, 0.5, 0.275], ["Sn", "1d", 0.5, 0.5, 0.5]], "relaxed_in": "r²SCAN", "starting_structure": "a calculated one from the Alexandria database"}, "ground_state": {"method": "r²SCAN", "program": "dft", "energy_above_hull_meV_per_atom": 17, "magnetic_order": "none"}, "notes_on_the_results": {"notes": ["By Löwdin's projections, Sn's valence shell holds 1.36 s and 2.69 p electrons, of which the p orbital along the axis of Vzz holds 0.93 electrons, and the two across it 0.88 each on average. These counts move charge from anions to cations, so they compare only between sites with like neighbours, and to about 0.03 electron. In our tests an imbalance of under 0.2 electron followed the gradient poorly. In a few test crystals an s electron was worth about +3.6 mm/s of shift, and a p electron −0.4."]}, "run_times": {"this_property": ["r²SCAN single point with electric field gradients (7 atoms, 3,150 k-points): 13 s on 16 vCPUs (AMD EPYC).", "r²SCAN single point with electric field gradients (7 atoms, 1,452 k-points): 23 s on 4 vCPUs (AMD EPYC).", "r²SCAN single point (7 atoms, 720 k-points): 24 s on 4 vCPUs (AMD EPYC).", "Together these used 6.6 vCPU-minutes."]}}